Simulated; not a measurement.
{"formula": "Li2Mg3Au2Cd", "space_group": "P-4m2", "property": "electric field gradients and quadrupole couplings", "method": {"name": "r²SCAN", "program": "dft", "known_error": "These runs use's own PAW data, which differ from the ground state's."}, "notes": ["The gradients are for atoms at rest. Vzz is the tensor's principal value of largest size. A coupling is the size of eQVzz/h, for the isotope's tabulated quadrupole moment Q (Stone, IAEA, INDC(NDS)-0833, 2021). A site's number counts its element's sites in the structure's order.", "Spin–orbit coupling is left out, which can move the gradients at and beside Au. In our tests it moved some heavy elements' by next to nothing, and Bi's in Bi₂Se₃ by over half."], "caution": "Some of these results are doubtful; see the notes after them.", "values": {"sites": {"Li": {"Vzz_1e21_V_per_m2": -0.01}, "Mg1": {"Vzz_1e21_V_per_m2": 0.35, "asymmetry": 0.0, "isotope": "25Mg", "quadrupole_coupling_size_MHz": 1.66, "highest_NQR_line_MHz": 0.498}, "Mg2": {"Vzz_1e21_V_per_m2": -0.05, "asymmetry": 0.0, "isotope": "25Mg", "quadrupole_coupling_size_MHz": 0.219, "highest_NQR_line_MHz": 0.066}, "Mg3": {"Vzz_1e21_V_per_m2": -0.31, "asymmetry": 0.0, "isotope": "25Mg", "quadrupole_coupling_size_MHz": 1.5, "highest_NQR_line_MHz": 0.45}, "Au": {"Vzz_1e21_V_per_m2": 1.45, "asymmetry": 0.64, "Vzz_axis": "at right angles to c", "isotope": "197Au", "quadrupole_coupling_size_MHz": 19.2, "highest_NQR_line_MHz": 10.2}, "Cd": {"Vzz_1e21_V_per_m2": 0.43, "asymmetry": 0.0}}}, "structure": {"cell": {"a": 4.621, "c": 6.55}, "sites": [["Li", "2g", 0, 0.5, 0.2551], ["Mg", "1a", 0, 0, 0], ["Mg", "1b", 0.5, 0.5, 0], ["Mg", "1c", 0.5, 0.5, 0.5], ["Au", "2g", 0, 0.5, 0.7597], ["Cd", "1d", 0, 0, 0.5]], "relaxed_in": "r²SCAN", "starting_structure": "a calculated one from the Open Quantum Materials Database"}, "ground_state": {"method": "r²SCAN", "program": "dft", "energy_above_hull_meV_per_atom": 0, "magnetic_order": "none"}, "notes_on_the_results": {"notes": ["At Au, a coarser mesh of k-points changes the gradient by 23%.", "By Löwdin's projections in the DFT code, Au's d orbitals hold 9.82 electrons, and dxy + dx²−y² − (dxz + dyz)/2 − dz² is 0.00, with z along the axis of Vzz. These counts move charge from anions to cations, so they compare only between sites with like neighbours, and to about 0.03 electron. A positive imbalance makes Vzz more positive, but uneven p orbitals, which aren't counted, often outweigh it.", "The gradient at Au is less sure than the known error says. Those of linear gold(I) were 11 to 38% too small, and those of square-planar gold(III) up to 1.9 mm/s off, most of all where the measured one is near zero.", "At Li, Mg1, Mg2, Mg3 and Cd, a coarser mesh of k-points may change the gradient by up to a quarter, or by 0.04 × 10²¹ V/m² where it is small.", "At Li the asymmetry comes out as 0.83, and 7Li's coupling and highest NQR line as 0.014 and 0.008 MHz. Only Vzz is given as a value, and it shows only that the gradient is near zero, since in a metal so small a one may be mostly the k-mesh's noise.", "Where the asymmetry is near 1, Vzz's sign and axis say little."]}, "run_times": {"this_property": ["r²SCAN single point with electric field gradients (8 atoms, 2,916 k-points): 63 s on 4 vCPUs (Intel Xeon).", "r²SCAN single point with electric field gradients on a coarser k-mesh as a check (8 atoms, 1,372 k-points): 62 s on 4 vCPUs (Intel Xeon).", "r²SCAN single point (8 atoms, 640 k-points): 18 s on 4 vCPUs (Intel Xeon).", "Together these used 9.5 vCPU-minutes."]}}